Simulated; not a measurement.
{"material": "amorphous SiO₂/largely crystalline HfO₂ with an oxide layer of 50% Ag and 50% Y, at 10.9×10¹⁴ cations/cm²", "family": "thinner and thicker dipole layers between amorphous silica and largely crystalline hafnia", "design": {"dopant": "Ag", "codopant": "Y", "share": 50, "cations": 12}, "added_cations_1e14_per_cm2": {"Ag": 5.44, "Y": 5.44}, "method": "Learned potentials made this structure. NEP89 quenched the two films, and PET-MAD relaxed them, and then, with every mass set to 25 u, melted the middle of the stack at 5000 K, held it at 3200 K for 4.5 ps, cooled it to 1400 K in 9 ps and then to 100 K, and relaxed it. r²SCAN at 500 eV (PAW, Γ point, dipole correction) then relaxed it for up to 12 steps, towards 0.12 eV/Å. Atoms tagged 0 stayed where the potentials put them, and those tagged 2 moved as one body. The undoped stacks' and crystalline oxides' values were calculated beforehand in the DFT code, with the same PAW files. A threshold shift is the vacuum step of a blank, which is the same stack with a layer of HfO₂, less this stack's. The blank's layer has as many cations as this one. What HSE06 adds to the blank is taken from a blank with eight. No cell was tested for whether bonds still join the silica to the hafnia.", "check_against_measurements": "At this dose the method failed its check. With La, Al and Y, mean shifts from the blank were 0.37 V off, where predicting no shift gives 0.29, though the three came out in the measured order. From the stack with no layer, which wasn't the check's zero, they were 0.20 V off. The measured values were interpolated or scaled from other doses, and the other elements and quantities are unchecked at this one. No measured shift was compared for Ag. Measured with Y alone, in other stacks: −0.14 V for 0.1 nm of its oxide, and −0.22 V for 0.7 nm (Zheng et al., IEEE Transactions on Electron Devices, 2022).", "limits": "There is no silicon channel, gate metal or fixed charge, and the layer was put at the interface by hand. The potentials have no explicit long-range electrostatics. PET-MAD's energies favour large dipoles more than r²SCAN's do, so it probably exaggerates differences between layers. The slab's free faces can set its gap. The melt's height is fixed by an assumed volume for each oxide, which the added thickness mostly repeats.", "note": "This is one small glass. Its step scatters from glass to glass by 0.6 to 1.2 V, depending on the layer, so only the mean of many is a prediction. A state's shares are as the DFT code divides it among the atoms, and another division would give other shares.", "zero_of_the_shifts": "The blank only adds HfO₂ to HfO₂, which should shift nothing, yet its vacuum step lies 0.41 ± 0.05 V from that of the stack with no layer, for an unknown cause. So the zero of these shifts is unsure by about that much, and those from the blank were mostly more negative than the measured ones.", "threshold_shift_of_all_cells_V": {"mean": -1.019, "standard_error": 0.088, "cells": 117, "mean_from_the_stack_with_no_layer": -0.579}, "r2SCAN": {"vacuum_step_hafnia_less_silica_eV": -0.443, "slab_gap_eV": 2.527, "highest_filled_state_shares": {"O": 0.45, "Si": 0.01, "Hf": 0.02, "Ag": 0.51, "Y": 0.01}, "lowest_empty_state_shares": {"O": 0.44, "Si": 0.03, "Hf": 0.08, "Ag": 0.41, "Y": 0.03}, "threshold_shift_V": -1.271, "largest_force_left_eV_per_angstrom": 0.967, "dopants": {"Ag": {"effective_coordination_number": 2.3, "oxygen_bond_angstrom": 2.145, "share_of_its_oxygens_on_Si": 0.5, "share_of_its_oxygens_on_Hf": 0.5}, "Y": {"effective_coordination_number": 5.38, "oxygen_bond_angstrom": 2.275, "share_of_its_oxygens_on_Si": 0.5, "share_of_its_oxygens_on_Hf": 0.58}}, "Si_O_Si_bridges": 42, "oxygens_on_one_Si": 12, "O_O_bonds": 0}, "structure_from_the_learned_potentials": {"cell_angstrom": [10.5, 10.5, 30.0], "elements": "O Si Si O O Si Si O O Si O O O O O O Si Si O O O O O Si O O O O O Si O O Si Si Si O O O O O Si O Si O O Si O Si O O O O O O Si Si Si O Si O Si O O O O O Si Si Si O O O O O O O Hf O O Hf Hf O Hf O Hf O O Hf O O O Hf O O Hf O Hf O O Hf O O O O Hf O O O Hf Hf O O O Hf O Hf O Hf O O O Hf O Hf O Hf O O O Hf O O Hf O O Hf O Hf O O O Hf O O Ag Ag O Ag O O Ag O O Ag O Y Y O O Ag Y O Y Y O O Y O", "tags": "011101101001001000001100111100000101100011010011010001100011010011011000122121121211212112122221111211222212211222212111211221121211122122112122111111111111111111111111", "positions_angstrom": [[3.617, 1.126, 7.364], [1.548, 1.406, 10.818], [8.491, 0.307, 11.969], [8.302, 0.923, 10.377], [2.63, 7.328, 5.538], [4.221, 6.394, 12.459], [3.482, 9.996, 11.638], [6.095, 4.151, 5.775], [4.357, 7.112, 13.942], [1.507, 3.139, 6.16], [9.418, 0.23, 5.991], [0.352, 6.008, 10.718], [2.141, 4.634, 5.921], [0.182, 6.115, 5.983], [4.138, 9.214, 10.359], [10.441, 2.784, 5.828], [6.279, 2.517, 5.965], [1.749, 6.162, 6.314], [7.219, 9.412, 6.843], [8.988, 1.961, 7.914], [3.293, 8.98, 12.836], [9.137, 1.653, 12.608], [2.459, 2.173, 5.264], [8.832, 9.543, 6.944], [9.041, 4.729, 12.813], [1.764, 8.056, 9.965], [8.264, 6.479, 11.076], [7.006, 4.01, 18.663], [9.32, 8.074, 6.548], [2.61, 7.685, 8.633], [4.846, 8.746, 6.304], [6.202, 2.205, 7.564], [6.778, 5.261, 6.765], [10.013, 8.607, 13.241], [9.443, 6.507, 6.919], [0.28, 1.343, 9.81], [6.801, 5.795, 13.336], [1.699, 2.822, 7.755], [9.465, 6.393, 8.551], [7.808, 2.2, 5.513], [1.396, 7.137, 11.267], [5.229, 7.016, 11.296], [3.26, 8.761, 6.081], [0.782, 7.866, 12.536], [5.09, 1.649, 5.248], [9.194, 1.832, 6.29], [2.9, 1.717, 9.864], [3.754, 8.635, 14.349], [9.324, 9.931, 8.443], [9.124, 4.209, 9.952], [3.969, 6.852, 8.947], [2.619, 8.9, 7.559], [6.53, 4.688, 8.265], [1.932, 10.454, 11.356], [8.225, 6.159, 12.732], [3.077, 2.262, 8.391], [6.088, 8.315, 7.21], [6.265, 6.781, 6.72], [9.34, 5.795, 10.063], [4.378, 0.74, 12.117], [3.602, 1.123, 5.733], [7.166, 1.406, 15.276], [8.343, 5.433, 6.42], [1.749, 6.509, 7.921], [9.481, 9.55, 11.999], [8.929, 7.403, 13.507], [5.746, 3.326, 8.642], [9.352, 0.907, 9.13], [4.907, 7.833, 9.941], [5.972, 8.356, 8.843], [3.092, 10.142, 5.231], [4.138, 3.494, 8.491], [4.357, 4.797, 12.708], [0.194, 7.767, 22.746], [0.243, 9.518, 24.701], [5.618, 2.067, 17.5], [1.609, 9.516, 23.226], [1.466, 4.53, 15.724], [5.348, 4.985, 16.362], [6.858, 2.51, 23.244], [8.193, 9.268, 18.875], [5.446, 0.765, 22.756], [5.023, 3.928, 17.965], [4.133, 0.489, 19.903], [9.45, 4.261, 24.336], [1.375, 9.563, 21.102], [8.302, 9.514, 24.766], [0.372, 4.182, 20.576], [9.386, 9.739, 20.519], [7.969, 4.26, 22.958], [6.666, 5.967, 21.058], [6.858, 6.011, 23.244], [3.044, 9.515, 24.76], [8.304, 6.014, 24.766], [1.609, 2.516, 23.223], [6.518, 9.386, 21.105], [5.647, 7.617, 20.503], [1.284, 4.635, 18.791], [9.777, 2.72, 16.934], [6.861, 9.512, 23.24], [9.212, 7.6, 19.163], [7.062, 10.442, 12.556], [5.488, 2.51, 24.716], [5.442, 4.259, 22.758], [1.608, 6.017, 23.226], [2.724, 7.767, 22.942], [9.429, 2.728, 20.229], [7.972, 7.762, 22.952], [9.448, 7.763, 24.336], [7.688, 4.25, 20.45], [4.257, 5.378, 19.216], [5.444, 7.756, 22.757], [8.302, 2.51, 24.769], [9.45, 0.763, 24.335], [5.488, 6.008, 24.717], [0.006, 7.945, 20.543], [0.192, 4.265, 22.744], [5.906, 0.775, 20.592], [1.632, 1.436, 16.02], [4.436, 2.246, 14.593], [0.245, 2.516, 24.702], [2.647, 9.772, 19.396], [3.738, 7.933, 20.007], [4.191, 4.264, 24.338], [5.487, 9.512, 24.707], [2.52, 6.292, 19.345], [1.464, 6.09, 21.023], [2.726, 0.764, 22.94], [7.245, 0.593, 19.155], [4.191, 7.763, 24.338], [9.101, 10.147, 17.379], [9.322, 5.383, 20.607], [0.04, 0.963, 20.594], [2.722, 4.268, 22.942], [0.244, 6.014, 24.702], [5.882, 0.905, 13.881], [0.197, 0.77, 22.744], [4.192, 0.763, 24.336], [1.048, 0.591, 18.958], [2.896, 9.93, 17.48], [7.975, 0.762, 22.949], [1.222, 3.214, 17.103], [3.045, 2.515, 24.753], [3.045, 6.017, 24.757], [9.463, 2.022, 14.766], [2.0, 6.499, 15.612], [1.376, 7.955, 18.966], [0.934, 4.107, 9.493], [4.764, 9.84, 14.834], [10.37, 9.416, 14.562], [1.684, 2.127, 13.964], [6.256, 2.717, 12.815], [2.744, 6.413, 11.758], [0.046, 4.6, 14.224], [6.001, 3.002, 10.186], [4.301, 2.852, 11.67], [0.776, 9.94, 16.488], [6.444, 8.169, 18.751], [3.214, 3.023, 17.581], [5.994, 6.803, 17.221], [3.888, 1.155, 16.511], [6.699, 2.562, 21.141], [7.991, 3.19, 11.516], [7.835, 1.754, 17.354], [1.38, 2.471, 21.135], [1.774, 2.617, 11.843], [5.686, 4.242, 14.368], [2.502, 8.483, 15.344]]}, "structure_after_r2SCAN": {"cell_angstrom": [10.5, 10.5, 30.0], "elements": "O Si Si O O Si Si O O Si O O O O O O Si Si O O O O O Si O O O O O Si O O Si Si Si O O O O O Si O Si O O Si O Si O O O O O O Si Si Si O Si O Si O O O O O Si Si Si O O O O O O O Hf O O Hf Hf O Hf O Hf O O Hf O O O Hf O O Hf O Hf O O Hf O O O O Hf O O O Hf Hf O O O Hf O Hf O Hf O O O Hf O Hf O Hf O O O Hf O O Hf O O Hf O Hf O O O Hf O O Ag Ag O Ag O O Ag O O Ag O Y Y O O Ag Y O Y Y O O Y O", "tags": "011101101001001000001100111100000101100011010011010001100011010011011000122121121211212112122221111211222212211222212111211221121211122122112122111111111111111111111111", "positions_angstrom": [[3.617, 1.126, 7.364], [1.633, 1.14, 10.754], [8.503, 0.294, 11.956], [8.348, 0.926, 10.384], [2.63, 7.328, 5.538], [4.236, 6.149, 12.337], [3.514, 9.777, 11.738], [6.095, 4.151, 5.775], [4.512, 6.829, 13.819], [1.507, 3.139, 6.16], [9.418, 0.23, 5.991], [0.443, 5.954, 10.541], [2.141, 4.634, 5.921], [0.182, 6.115, 5.983], [4.255, 9.079, 10.484], [10.441, 2.784, 5.828], [6.279, 2.517, 5.965], [1.749, 6.162, 6.314], [7.219, 9.412, 6.843], [8.988, 1.961, 7.914], [3.24, 8.738, 12.901], [9.064, 1.663, 12.648], [2.459, 2.173, 5.264], [8.832, 9.543, 6.944], [9.553, 4.812, 12.668], [1.811, 8.039, 9.99], [8.361, 6.406, 11.04], [7.232, 3.353, 18.641], [9.32, 8.074, 6.548], [2.61, 7.685, 8.633], [4.846, 8.746, 6.304], [6.202, 2.205, 7.564], [6.778, 5.261, 6.765], [9.99, 8.505, 13.246], [9.443, 6.507, 6.919], [0.345, 1.178, 9.797], [7.13, 5.15, 13.086], [1.699, 2.822, 7.755], [9.465, 6.393, 8.551], [7.808, 2.2, 5.513], [1.408, 7.06, 11.228], [5.276, 6.775, 11.214], [3.26, 8.761, 6.081], [0.678, 7.685, 12.481], [5.09, 1.649, 5.248], [9.194, 1.832, 6.29], [2.958, 1.612, 9.844], [3.831, 8.277, 14.342], [9.324, 9.931, 8.443], [9.155, 4.11, 9.964], [3.969, 6.852, 8.947], [2.619, 8.9, 7.559], [6.53, 4.688, 8.265], [2.005, 10.201, 11.292], [8.429, 6.013, 12.67], [3.077, 2.262, 8.391], [6.088, 8.315, 7.21], [6.265, 6.781, 6.72], [9.397, 5.697, 9.994], [4.341, 0.534, 12.277], [3.602, 1.123, 5.733], [7.312, 0.889, 15.328], [8.343, 5.433, 6.42], [1.749, 6.509, 7.921], [9.569, 9.595, 12.083], [8.784, 7.375, 13.466], [5.746, 3.326, 8.642], [9.367, 0.903, 9.118], [4.962, 7.728, 9.935], [5.972, 8.356, 8.843], [3.092, 10.142, 5.231], [4.138, 3.494, 8.491], [4.366, 4.55, 12.574], [0.312, 7.023, 22.726], [0.361, 8.774, 24.681], [5.775, 1.374, 17.702], [1.727, 8.773, 23.206], [1.727, 3.987, 15.679], [5.59, 4.356, 16.408], [6.976, 1.766, 23.224], [8.335, 8.595, 18.882], [5.564, 0.021, 22.736], [5.227, 3.27, 18.004], [4.261, -0.241, 19.889], [9.567, 3.517, 24.316], [1.504, 8.821, 21.08], [8.419, 8.77, 24.746], [0.504, 3.451, 20.57], [9.516, 8.994, 20.52], [8.087, 3.516, 22.938], [6.812, 5.251, 21.037], [6.975, 5.267, 23.224], [3.162, 8.771, 24.74], [8.421, 5.27, 24.746], [1.726, 1.772, 23.203], [6.643, 8.677, 21.097], [5.779, 6.911, 20.518], [1.416, 3.948, 18.794], [9.961, 2.162, 16.948], [6.979, 8.768, 23.22], [9.348, 6.906, 19.093], [7.081, 10.297, 12.465], [5.605, 1.766, 24.696], [5.56, 3.516, 22.738], [1.725, 5.273, 23.206], [2.842, 7.023, 22.922], [9.568, 2.001, 20.167], [8.09, 7.018, 22.932], [9.566, 7.019, 24.316], [7.837, 3.548, 20.45], [4.42, 4.683, 19.243], [5.561, 7.012, 22.737], [8.42, 1.766, 24.749], [9.568, 0.02, 24.315], [5.606, 5.265, 24.697], [0.115, 7.186, 20.509], [0.31, 3.522, 22.724], [6.027, 0.066, 20.581], [1.835, 0.866, 16.082], [4.642, 1.917, 14.837], [0.363, 1.772, 24.682], [2.793, 9.017, 19.404], [3.88, 7.218, 20.003], [4.309, 3.52, 24.318], [5.605, 8.769, 24.687], [2.675, 5.567, 19.367], [1.624, 5.339, 21.026], [2.844, 0.02, 22.92], [7.418, -0.093, 19.202], [4.309, 7.019, 24.318], [9.22, 9.538, 17.405], [9.483, 4.69, 20.605], [0.167, 0.229, 20.578], [2.84, 3.525, 22.922], [0.362, 5.27, 24.682], [5.974, 0.608, 13.963], [0.315, 0.026, 22.724], [4.31, 0.019, 24.316], [1.149, -0.189, 18.935], [3.038, 9.27, 17.501], [8.092, 0.019, 22.929], [1.406, 2.679, 17.07], [3.163, 1.772, 24.733], [3.163, 5.273, 24.737], [9.562, 1.722, 14.78], [2.209, 5.984, 15.629], [1.524, 7.193, 18.958], [0.888, 3.777, 11.023], [4.83, 9.476, 14.837], [10.453, 9.168, 14.61], [1.826, 1.572, 14.049], [6.242, 2.439, 12.847], [2.735, 6.281, 11.734], [0.341, 4.276, 14.159], [6.057, 2.983, 10.18], [4.411, 2.577, 11.586], [0.894, 9.431, 16.586], [6.566, 7.534, 18.774], [3.384, 2.459, 17.623], [6.231, 6.106, 17.334], [4.054, 0.547, 16.648], [6.829, 1.851, 21.117], [7.958, 3.302, 11.663], [8.018, 1.125, 17.423], [1.502, 1.729, 21.105], [1.914, 2.192, 11.974], [5.618, 3.952, 14.334], [2.6, 7.974, 15.326]]}, "run_times": ["melt and quench of 2 cells with the learned potential PET-MAD, 64 runs (168 atoms): 2,908 to 5,626 s each on 4 vCPUs (AMD EPYC, Intel Xeon).", "r²SCAN relaxation, 120 runs (168 atoms): 112 to 866 s each on 16 vCPUs (AMD EPYC, Intel Xeon).", "HSE06 single point, 4 runs (168 atoms): 666 to 1,757 s each on 16 vCPUs (AMD EPYC, Intel Xeon)."]}